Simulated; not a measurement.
{"formula": "Li3TaO4", "space_group": "C2/c", "property": "point defect", "of": {"defect": "Mg on Li's site", "site": ["Li", "8f", 0.0413, 0.1023, 0.1251]}, "method": {"name": "r²SCAN supercell at one k-point, searched from several starting structures in PBEsol, corrected for its size, and set against HSE06's band edges", "program": "VASP 6.6.1, with our DFT code for the band edges and the permittivity, and pydefect 0.10.1 for the correction", "known_error": "Twenty donors' levels were 0.15 eV from measured ones on average, but the seven deeper than 0.1 eV were 0.4 off and the worst 1.4; formation energies were 0.5 eV off for Schottky and Frenkel pairs, nearly all in halides, and a like calculation of neutral oxygen vacancies was 0.8 eV off."}, "notes": ["This Mg has its usual valence at a charge of +1, so at −3 the last electrons may be trapped on the host's atoms beside it. Only the nearest neighbours are listed, so longer bonds may be left out. In such a compound of Ta, HSE06's gap may be too wide as well as too narrow, and the levels' depths err with it. The edges' error also passes into the formation energies of charged states, and of those with a shallow or localised carrier.", "The remaining notes are on the crystal's structure and ground state.", "In a wide-gap oxide of Ti, V, Nb, Ta, Mo or W, the gap in r²SCAN is typically 0 to 15% below the measured edge of absorption, by our tests."], "caution": "Some of these results are doubtful; see the notes after them.", "values": {"host_band_gap_eV": 6.21, "stable_charges": [1, 0, -3], "further_charges_may_be_stable": true, "transition_levels": [{"charges": "+1/0", "above_valence_band_eV": 4.85, "below_conduction_band_eV": 1.36, "kind": "electron localised at the defect"}, {"charges": "0/-3", "above_valence_band_eV": null, "below_conduction_band_eV": null}], "formation_energy_with_fermi_level_at_valence_band_top_eV": {"+1": -4.25, "0": 0.6, "-1": 6.29, "-2": 11.92, "-3": 17.47}, "formation_energy_with_fermi_level_in_mid_gap_eV": -1.15, "growth_for_these_energies": {"favours_the_defect": "most", "chemical_potentials_from_elements_at_0_K_eV": {"Mg": -1.27, "Li": -0.99}, "in_equilibrium_with": ["solid MgO from the Materials Project", "solid LiTaO₂ (structure by analogy)"]}, "unpaired_electrons": {"+1": 0, "0": 1, "-3": 0}, "capture_of_a_carrier": {"charge_before": 0, "captures": "hole", "zero_phonon_line_eV": 4.85, "relaxation_energy_eV": 1.43, "mean_phonon_energy_meV": 65, "huang_rhys_factor": 21.8, "classical_barrier_to_nonradiative_capture_eV": 2.05, "emission_peak_if_radiative_eV": 3.42, "emission_width_at_300_K_eV": 0.78}}, "structure": {"cell": {"a": 8.478, "b": 8.494, "c": 9.28, "beta": 117.06}, "sites": [["Li", "8f", 0.0413, 0.1023, 0.1251], ["Li", "8f", 0.1809, 0.3767, 0.3637], ["Li", "8f", 0.1869, 0.1186, 0.8862], ["Ta", "8f", 0.0796, 0.3583, 0.6248], ["O", "8f", 0.0578, 0.3904, 0.1126], ["O", "8f", 0.0606, 0.1372, 0.6179], ["O", "8f", 0.1657, 0.3762, 0.8625], ["O", "8f", 0.1956, 0.1249, 0.3678]], "relaxed_in": "r²SCAN", "starting_structure": "a measured one from the Crystallography Open Database"}, "ground_state": {"method": "r²SCAN", "program": "our DFT code", "energy_above_hull_meV_per_atom": 0, "magnetic_order": "none"}, "notes_on_the_results": {"notes": ["Charges from +1 to −3 were calculated, in a supercell of 128 atoms whose images lie 9.3 Å apart. There, at one mean-value k-point, away from Γ, VASP relaxed 19 defect structures with PBEsol, and then, with r²SCAN, the best at each charge that the defect held. A relaxation stops, often at its first step in the second functional, once it is predicted to gain under 4 meV more in the first or 8 meV in the second, and that gain is counted. One that runs out of steps may have up to 50 meV left. The size correction (after Kumagai and Oba) uses a static permittivity of 14 to 21 by axis. Of three sites it is on the one that is lowest at a charge of +1, by 0.09 and 0.14 eV in PBEsol. Its other charges were started only there, and on another site its levels may differ.", "Aligned by the mean electrostatic potential, HSE06's valence-band top lies 0.76 eV below r²SCAN's, and its conduction-band bottom 0.32 eV above r²SCAN's, whose gap is 5.13 eV with the supercell's settings. These values leave out spin–orbit coupling, which narrows the ground state's gap by 0.05 eV. Unless it is said below, a deep level stays put while those edges move, so its depth changes by that edge's shift.", "At the level (+1/0) the electron is localised on a pair of Ta that were 3.18 Å apart. Its energy is taken from the orbital that it fills, in the distorted cell with that orbital empty, since r²SCAN would spread it out, and moves with the conduction-band bottom from r²SCAN to HSE06. The level (0/−3) isn't settled, since if the localised electron comes out too deep, it comes out too near the conduction band. The crossing (+1/−3) doesn't depend on that, and lies 5.43 eV above the valence-band top.", "At a charge of +1, it has 6 O at 2.01 to 2.28 Å, where Li had 6 O at 2.04 to 2.46 Å. At a charge of −3, it has 6 O at 2.02 to 2.15 Å, where Li had 6 O at 2.04 to 2.46 Å. At a charge of 0 the defect has the localised electron. It is shared by two Ta, which close from 3.18 to 2.93 Å and hold 43% and 29% of its orbital.", "At a charge of 0 the defect can capture a hole from the valence-band top, which frees 4.85 eV. The atoms then move, by 2.9 amu^½ Å in mass-weighted distance, and give 1.43 eV to phonons, so the emission peaks at 3.42 eV. Of that relaxation, 0.37 eV is the correction for the cell's size, mostly for the ions' polarisation beyond it. The motion and its forces are only those within the cell. By the forces that set off that motion, the phonons' mean energy is 65 meV, and so the Huang–Rhys factor is 22. That makes the band 0.72 eV wide at half its height in the cold, and 0.78 eV at 300 K. The two states' parabolas cross 2.1 eV up, which is the classical barrier to capture without light. Any error in HSE06's gap passes into these energies. Stiff modes rule the phonons' mean energy, so the Huang–Rhys factor is a lower bound. The hole is taken from its band's edge, though by this method it first traps itself in this crystal, by 0.82 eV, which would lower the zero-phonon line by as much. In our tests in GaN, this method's emission peaks were 0.15 to 0.9 eV too low.", "By this method an electron also traps itself in the perfect crystal, by 1.01 eV, so no more than the rest of its depth binds it to the defect.", "These numbers aren't settled, and are only for information. Counted from the valence-band top, the runs put the level (0/−3) at 5.62 eV.", "O₂ is taken as no richer than at 1000 K and 1 bar, and all else is at 0 K. With the Fermi level less than 4.25 eV above the valence-band top, or less than 0.39 eV below the conduction-band bottom, its energy is below zero, so it would form until it had pushed the Fermi level back."]}, "run_times": {"this_property": ["Our DFT code, r²SCAN single point (32 atoms, 32 k-points): 11 s on 4 vCPUs (AMD EPYC).", "Our DFT code, HSE06 single point with band energies (32 atoms, 18 k-points, bands at 3 k-points): 64 s on 16 vCPUs (AMD EPYC).", "Our DFT code, r²SCAN single point with band energies (32 atoms, 72 k-points, bands at 4 k-points): 7 s on 16 vCPUs (AMD EPYC).", "Our DFT code, r²SCAN DFPT Γ-point phonons, permittivity and Born charges with their ground state (32 atoms, 32 k-points, further k-points of its own for the field's response): 52 s on 16 vCPUs (AMD EPYC).", "pydefect, finite-size charge corrections, 24 runs: 2 to 4 s each on 4 vCPUs, summing to 73 s.", "Its runs, timed or not, include those on the perfect crystal, and any on an element, but not those behind its hull of competing phases."]}}